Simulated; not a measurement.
{"formula": "KDyS2", "space_group": "R-3m", "property": "electric field gradients and quadrupole couplings", "method": {"name": "r²SCAN+rVV10", "program": "our DFT code", "known_error": "In our tests on 74 crystals, 83 quadrupole couplings of various elements lay typically 10% from the measured ones, and within 25% four times in five, though small ones can be far off."}, "notes": ["The gradients are for atoms at rest. Vzz is the tensor's principal value of largest size. A coupling is the size of eQVzz/h, for the isotope's tabulated quadrupole moment Q (Stone, IAEA, INDC(NDS)-0833, 2021).", "Any hyperfine field from the 4f moments of Dy is left out.", "The remaining notes are on the crystal's structure and ground state.", "Dy is calculated as trivalent, with its 4f electrons held in the core, so their moment and levels are left out. Its PAW file is pslibrary's, regenerated with an added f projector that was set by agreement with VASP.", "The gap in r²SCAN+rVV10 is usually too narrow, but the 4f levels that are left out, above all Pr's and Tb's, can really lie inside a wide gap, and make the real one narrower still."], "caution": "The crystal's structure or ground state is in some doubt; see the notes after the results.", "structure": {"cell": {"a": 4.016, "c": 21.791}, "sites": [["K", "3a", 0, 0, 0], ["Dy", "3b", 0, 0, 0.5], ["S", "6c", 0, 0, 0.2347]], "relaxed_in": "r²SCAN+rVV10", "starting_structure": "a measured one from the Crystallography Open Database"}, "values": {"sites": {"K": {"Vzz_1e21_V_per_m2": -1.88, "asymmetry": 0.0, "Vzz_axis": "along c", "isotope": "39K", "quadrupole_coupling_size_MHz": 2.74, "highest_NQR_line_MHz": 1.37}, "Dy": {"Vzz_1e21_V_per_m2": null}, "S": {"Vzz_1e21_V_per_m2": -0.048, "asymmetry": 0.0, "isotope": "33S", "quadrupole_coupling_size_MHz": 0.081, "highest_NQR_line_MHz": 0.041}}}, "ground_state": {"method": "r²SCAN+rVV10", "program": "our DFT code", "energy_above_hull_meV_per_atom": 0, "magnetic_order_without_4f_moments": "none"}, "notes_on_the_results": {"notes": ["In 10²¹ V/m², Vzz comes out as +3.91 (asymmetry 0.00) at Dy. That isn't given as a value, since the 4f electrons are frozen as a round shell, which leaves out their own gradient.", "The remaining notes are on the crystal's structure and ground state.", "Learned potentials relaxed some other structures of this formula and put them higher, and DFT didn't calculate them, so one may still be lower."]}, "run_times": {"this_property": ["Our DFT code, r²SCAN+rVV10 single point with electric field gradients (4 atoms, 400 k-points): 7 s on 4 vCPUs (AMD EPYC)."]}}